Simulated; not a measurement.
{"formula": "RbTl2I3", "space_group": "I4/mmm", "property": "spin–orbit splittings at the band edges", "method": {"name": "r²SCAN with spin–orbit coupling", "program": "dft", "known_error": "In our tests on 11 semiconductors with no atom heavier than tellurium, r²SCAN's split-off energies were typically 5% under the measured ones (in Carrier and Wei, arXiv:cond-mat/0403409), while its gaps are usually too narrow, and its spin splittings have had only one test against measurement (Sakano et al., arXiv:1205.3005)."}, "notes": ["The bands, and so the gap, were made self-consistent with spin–orbit coupling, with no atom moved.", "The crystal has an inversion, which with time reversal keeps every level twofold, so no band's spins are split.", "The ground state's gap with the coupling is from another run, whose band edges were sought in another way.", "Coordinates of k are in the reciprocal axes of the conventional cell.", "The remaining notes are on the crystal's structure and ground state.", "Without spin–orbit coupling, the gap in r²SCAN+rVV10 of a halide of Tl or Pb is typically about 10% too narrow.", "With spin–orbit coupling a gap in r²SCAN+rVV10 is usually too narrow, so it needn't be nearer the real one than the gap without."], "structure": {"cell": {"a": 4.996, "c": 21.206}, "sites": [["Rb", "2a", 0, 0, 0], ["Tl", "4e", 0, 0, 0.3331], ["I", "2b", 0, 0, 0.5], ["I", "4e", 0, 0, 0.1702]], "relaxed_in": "r²SCAN+rVV10", "starting_structure": "a calculated one, made by putting other elements into a structure from the Materials Project or the Crystallography Open Database and relaxing it with the learned potential PET-OMat"}, "values": {"r²SCAN_gap_without_the_coupling_eV": 2.86, "r²SCAN_gap_with_the_coupling_eV": 2.44, "valence_top_at": "near k = (0.47, 0, 0.99)", "conduction_bottom_at": "near k = (0.47, 0, 0.99)", "valence_spin_splitting_meV": 0, "valence_spin_splitting_coefficient_α_eV_Å": 0, "conduction_spin_splitting_meV": 0, "conduction_spin_splitting_coefficient_α_eV_Å": 0}, "ground_state": {"method": "r²SCAN+rVV10", "program": "dft", "energy_above_hull_meV_per_atom": 20, "magnetic_order": "none"}, "notes_on_the_results": {"notes": ["Without the coupling, neither edge is a threefold level that lies clear of the other bands, so no split-off energy is given."]}, "run_times": {"this_property": ["r²SCAN single point, 2 runs (6 atoms): 5 s (144 k-points) and 6 s (75 k-points) on 4 vCPUs.", "r²SCAN single point with band energies, 3 runs (6 atoms, 75 k-points): from 6 s (bands at 24 k-points) to 18 s (bands at 50 k-points) on 4 vCPUs, summing to 30 s.", "r²SCAN+SOC single point with band energies (6 atoms, 75 k-points, with a search for the band edges over many further k-points): 8 s on 16 vCPUs (AMD EPYC).", "Together these used 4.9 vCPU-minutes."]}}